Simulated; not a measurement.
{"formula": "BaGdAgTe2Se", "space_group": "Cmcm", "property": "effective masses", "method": {"name": "r²SCAN+rVV10 without spin–orbit coupling or phonons, as the bare bands' conductivity masses, averaged over each edge's carriers at 300 K", "program": "The DFT code and BoltzTraP2 26.3.1", "known_error": "We have no test on magnets, whose masses depend strongly on the functional."}, "notes": ["A carrier's mass is the harmonic mean over directions.", "The distance to the next band is the least at one k-point, among the states within 0.1 eV of the edge.", "Spin–orbit coupling on its heavy atoms can change the masses markedly.", "The moments are held in their order, which a real crystal may have lost at 300 K. Another order, even of nearly the same energy, can halve or double a heavy mass.", "The remaining notes are on the crystal's structure and ground state.", "Without spin–orbit coupling, a narrow gap in r²SCAN+rVV10 of a compound of Sb, Te, Hg or Tl can be too wide as well as too narrow.", "With spin–orbit coupling a gap in r²SCAN+rVV10 is usually too narrow, so it needn't be nearer the real one than the gap without.", "r²SCAN+rVV10 can choose the wrong magnetic order, or give one to a crystal that really has none."], "caution": "The crystal's structure or ground state is in some doubt; see the notes after the results.", "structure": {"cell": {"a": 4.47, "b": 14.803, "c": 10.985}, "sites": [["Ag", "4c", 0, 0.4738, 0.25], ["Ba", "4c", 0, 0.7372, 0.25], ["Gd", "4a", 0, 0, 0], ["Te", "8f", 0, 0.3575, 0.0526], ["Se", "4c", 0, 0.0735, 0.25]], "relaxed_in": "r²SCAN+rVV10", "starting_structure": "a calculated one from the Open Quantum Materials Database"}, "values": {"electron_mass_mₑ": 0.58, "electron_masses_by_direction_mₑ": {"along a": 0.32, "along b": 0.84, "along c": 1.1}, "electron_density_of_states_mass_mₑ": 0.64, "effective_density_of_conduction_states_at_300_K_per_cm3": 1.3e+19, "distance_to_the_next_conduction_band_of_its_spin_eV": 0.14, "hole_mass_mₑ": 0.55, "hole_masses_by_direction_mₑ": {"along a": 0.32, "along b": 0.64, "along c": 1.4}, "hole_density_of_states_mass_mₑ": 0.62, "effective_density_of_valence_states_at_300_K_per_cm3": 1.2e+19, "distance_to_the_next_valence_band_of_its_spin_eV": 0.01}, "ground_state": {"method": "r²SCAN+rVV10", "program": "dft", "energy_above_hull_meV_per_atom": 1, "magnetic_order": "antiferromagnetic", "kind_of_order_is_decided_in_this_method": false}, "notes_on_the_results": {"notes": ["The magnetic cell is twice as large as the crystal's primitive cell. That folds the bands, so the next band can be the same one, brought from another wavevector.", "The remaining notes are on the crystal's structure and ground state.", "The magnetic order is undecided, since the lowest states are too close to rank with confidence.", "The gap depends on the order: in r²SCAN+rVV10 and on the same k-points, another state, with a net moment of 7.0 μB per formula unit, has a gap that is 0.22 eV narrower.", "The ground state's band edges weren't searched for again with spin–orbit coupling, so its gap with that may be too wide."]}, "run_times": {"this_property": ["r²SCAN+rVV10 single point with band energies, 6 runs (24 atoms, 90 k-points, spin-polarised): from 90 s (bands at 24 k-points) to 9.9 min (bands at 320 k-points) on 16 vCPUs (Intel Xeon), summing to 34 min.", "BoltzTraP2, band interpolation and Boltzmann transport (24 atoms, 14 bands, 434 irreducible k-points): 11 s on 4 vCPUs (AMD EPYC).", "Together these used 9.1 vCPU-hours."]}}